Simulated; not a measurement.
{"formula": "Cs2RuO4", "space_group": "Pnma", "property": "Mössbauer parameters", "of": {"nucleus": "99Ru"}, "method": {"name": "r²SCAN", "program": "dft", "known_error": "In our tests its isomer shifts missed 11 measured ones by 0.06 mm/s on average, of a range of 1.9."}, "notes": ["The parameters are for atoms at rest. Velocities are for the γ ray of 89.4 keV. The coupling is eQVzz, for the excited level's tabulated quadrupole moment Q of +231 mb (Stone, IAEA, INDC(NDS)-0833, 2021).", "The hyperfine field rests on the calculated magnetic order, leaves out its orbital and dipolar parts, which can be as large, and isn't given as a value. In our tests on two oxides, with parallel spins, it was 0.9 and 2.9 times the measured one.", "The isomer shift is against Ru metal, from the density at the nucleus by a straight line that is fitted to the measured shifts of 11 sites. Four of those are complex ions, which we calculated in salts of our own choice. We haven't compared this nucleus's calculated couplings with measured ones.", "The gradients are those of the magnetic state, whose order, uneven filling of the orbitals or slight distortion can give a site a gradient or an asymmetry that the structure's symmetry forbids.", "The gradient at Ru depends on how its open d shell is filled, which spin–orbit coupling, left out here, can change. In our tests on four salts of Fe with nearly degenerate d orbitals, the splittings were mostly 1.6 to 3 times too large.", "The remaining notes are on the crystal's structure and ground state.", "r²SCAN can choose the wrong magnetic order, or give one to a crystal that really has none."], "caution": "The crystal's structure or ground state is in some doubt; see the notes after the results.", "structure": {"cell": {"a": 8.529, "b": 6.462, "c": 11.503}, "sites": [["Cs", "4c", 0.0105, 0.25, 0.2033], ["Cs", "4c", 0.3351, 0.25, 0.914], ["Ru", "4c", 0.2749, 0.25, 0.5787], ["O", "4c", 0.2029, 0.25, 0.4334], ["O", "4c", 0.4815, 0.25, 0.5826], ["O", "8d", 0.1986, 0.0261, 0.6477]], "relaxed_in": "r²SCAN", "starting_structure": "a calculated one from the Materials Project"}, "values": {"sites": {"Ru": {"isomer_shift_mm_per_s": 0.45, "quadrupole_coupling_mm_per_s": 0.07, "Vzz_1e21_V_per_m2": 0.88, "asymmetry": 0.12, "Vzz_axis": "at 35° to its shortest bond (to O)", "contact_hyperfine_field_T": null}}}, "ground_state": {"method": "r²SCAN", "program": "dft", "energy_above_hull_meV_per_atom": 0, "magnetic_order": "antiferromagnetic"}, "notes_on_the_results": {"notes": ["At Ru the calculation gives a contact hyperfine field of size 30.4 T.", "By Löwdin's projections, Ru's d orbitals hold 6.01 electrons, and dxy + dx²−y² − (dxz + dyz)/2 − dz² is +0.04, with z along the axis of Vzz. These counts move charge from anions to cations, so they compare only between sites with like neighbours, and to about 0.03 electron. A positive imbalance makes Vzz more positive, but uneven p orbitals, which aren't counted, often outweigh it.", "The remaining notes are on the crystal's structure and ground state.", "Without a U, the gap in r²SCAN of a compound with moments on an open d shell can be several times too narrow.", "The ground state leaves out spin–orbit coupling, which is strong on Ru, and can change or remove the moments, and with them the order and any gap."]}, "run_times": {"this_property": ["r²SCAN single point with electric field gradients (56 atoms, 36 k-points, spin-polarised): 62 s on 16 vCPUs (AMD EPYC).", "r²SCAN single point (56 atoms, 36 k-points, spin-polarised): 88 s on 16 vCPUs (AMD EPYC).", "Together these used 40 vCPU-minutes."]}}